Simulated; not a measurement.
{"series": "cyclo[C(CHO)CHCHCHCH]* → cyclo[C(CO)CHCHCHCH]* + H*, on the clean faces of conductors", "what_changes": "the face", "about": "These values are gathered from the members' own records, and the series may have further members that aren't given here. A pair of members is compared in the methods that have both. The methods disagree on it if two put it in opposite orders, each by more than any stated margin, and it's otherwise too close to tell if one is within that margin. Signs are counted likewise. A percentage is null where the mean size is within the margin. Agreement between methods doesn't show that they're right.", "quantities": [{"quantity": "the reaction's energy, in eV", "methods_and_checks": ["Plane-wave PAW DFT. rev-vdW-DF2 made the structures and vibrations, from starts that learned potentials proposed, and r²SCAN+rVV10, optB88-vdW and RPBE are single points on those structures. optB88-vdW is close kin to rev-vdW-DF2, so their agreement shows little, and RPBE has no dispersion, so it binds large fragments too weakly. A star marks what is adsorbed. Each fragment is alone in its cell on a clean face, where a film that grows is crowded and rough. Energies are electronic, with no zero-point energy unless they say so. Against 9 binding energies of H, O and small molecules on Ru, Rh and Ir, derived from measurements, the mean absolute error was 0.33 eV (29% of the mean size) in rev-vdW-DF2, 0.49 (43%) in r²SCAN+rVV10, 0.33 (29%) in optB88-vdW and 0.29 (25%) in RPBE. In rev-vdW-DF2, all of them were too strong. RPBE's error is mostly that of NH₃ and two alkanes, which it binds too weakly or not at all. In rev-vdW-DF2, 7 differences between them of over 0.2 eV (0.61 on average) were 25% off, and 100% had the right sign. So rev-vdW-DF2 missed our pass mark (0.2 eV and 25%, with differences under 50% off and 85% right in sign). Trends between faces are barely tested. No measured case had a halogen, a precursor or a large ligand, or was on Mo or a compound."], "members": [{"member": "Ir(100)", "rev-vdW-DF2": -0.18, "r²SCAN+rVV10": -0.2, "optB88-vdW": -0.16, "RPBE": -0.36}, {"member": "Pt(111)", "rev-vdW-DF2": -0.46, "r²SCAN+rVV10": -0.48, "optB88-vdW": -0.41, "RPBE": -0.63}, {"member": "Rh(100)", "rev-vdW-DF2": 0.07, "r²SCAN+rVV10": 0.08, "optB88-vdW": 0.09, "RPBE": -0.1}], "agreement": {"margin": 0.05, "all methods but RPBE": {"on_each_member's_sign": {"agree": 3, "disagree": 0}, "on_each_pair's_order": {"agree": 3, "disagree": 0}}, "all methods": {"on_each_member's_sign": {"agree": 2, "disagree": 1}, "on_each_pair's_order": {"agree": 3, "disagree": 0}}, "r²SCAN+rVV10 against rev-vdW-DF2": {"on_each_member's_sign": {"agree": 3, "disagree": 0}, "on_each_pair's_order": {"agree": 3, "disagree": 0}, "mean_difference": -0.01, "mean_absolute_difference_as_percent_of_the_mean_size": 7.0, "mean_absolute_difference_in_changes_between_members_as_percent_of_their_mean_size": 5.7}, "optB88-vdW against rev-vdW-DF2": {"on_each_member's_sign": {"agree": 3, "disagree": 0}, "on_each_pair's_order": {"agree": 3, "disagree": 0}, "mean_difference": 0.03, "mean_absolute_difference_as_percent_of_the_mean_size": 12.7, "mean_absolute_difference_in_changes_between_members_as_percent_of_their_mean_size": 5.7}, "RPBE against rev-vdW-DF2": {"on_each_member's_sign": {"agree": 2, "disagree": 1}, "on_each_pair's_order": {"agree": 3, "disagree": 0}, "mean_difference": -0.173, "mean_absolute_difference_as_percent_of_the_mean_size": 73.2, "mean_absolute_difference_in_changes_between_members_as_percent_of_their_mean_size": 1.9}}}, {"quantity": "the barrier, as the rise from the reactants to the highest of them, the top and the products, in eV", "methods_and_checks": ["Plane-wave PAW DFT. rev-vdW-DF2 made the structures and vibrations, from starts that learned potentials proposed, and r²SCAN+rVV10, optB88-vdW and RPBE are single points on those structures. optB88-vdW is close kin to rev-vdW-DF2, so their agreement shows little, and RPBE has no dispersion, so it binds large fragments too weakly. A star marks what is adsorbed. Each fragment is alone in its cell on a clean face, where a film that grows is crowded and rough. Energies are electronic, with no zero-point energy unless they say so. Against 15 barriers of small molecules on Ru, Rh, Ir and NiAl, derived from measurements (three are those of functionals that match molecular beams, one of them RPBE), the mean absolute error was 0.41 eV (46% of the mean size) in rev-vdW-DF2, 0.50 (55%) in r²SCAN+rVV10, 0.35 (39%) in optB88-vdW and 0.16 (18%) in RPBE. On average rev-vdW-DF2 put the 7 from the gas 0.56 eV (77%) too low, the 5 splittings on the surface 0.29 eV (31%) too low and the 3 recombinations 0.28 eV (22%) too high. In rev-vdW-DF2, 29 differences between them of over 0.2 eV (0.87 on average) were 58% off, and 86% had the right sign. So rev-vdW-DF2 missed our pass mark (0.2 eV and 25%, with differences under 50% off and 85% right in sign). RPBE met it. Trends between faces are barely tested. No measured case had a halogen, a precursor or a large ligand, or was on Mo or a silicide."], "members": [{"member": "Ir(100)", "rev-vdW-DF2": 0.66, "r²SCAN+rVV10": 0.65, "optB88-vdW": 0.76, "RPBE": 0.72}, {"member": "Pt(111)", "rev-vdW-DF2": 0.53, "r²SCAN+rVV10": 0.57, "optB88-vdW": 0.57, "RPBE": 0.38}, {"member": "Rh(100)", "rev-vdW-DF2": 0.73, "r²SCAN+rVV10": 0.73, "optB88-vdW": 0.81, "RPBE": 0.81}], "agreement": {"margin": 0.05, "all methods but RPBE": {"on_each_member's_sign": {"agree": 3, "disagree": 0}, "on_each_pair's_order": {"agree": 2, "disagree": 0, "too_close_to_tell": 1}}, "all methods": {"on_each_member's_sign": {"agree": 3, "disagree": 0}, "on_each_pair's_order": {"agree": 2, "disagree": 0, "too_close_to_tell": 1}}, "r²SCAN+rVV10 against rev-vdW-DF2": {"on_each_member's_sign": {"agree": 3, "disagree": 0}, "on_each_pair's_order": {"agree": 3, "disagree": 0}, "mean_difference": 0.01, "mean_absolute_difference_as_percent_of_the_mean_size": 2.6, "mean_absolute_difference_in_changes_between_members_as_percent_of_their_mean_size": 25.0}, "optB88-vdW against rev-vdW-DF2": {"on_each_member's_sign": {"agree": 3, "disagree": 0}, "on_each_pair's_order": {"agree": 2, "disagree": 0, "too_close_to_tell": 1}, "mean_difference": 0.0733, "mean_absolute_difference_as_percent_of_the_mean_size": 11.5, "mean_absolute_difference_in_changes_between_members_as_percent_of_their_mean_size": 30.0}, "RPBE against rev-vdW-DF2": {"on_each_member's_sign": {"agree": 3, "disagree": 0}, "on_each_pair's_order": {"agree": 3, "disagree": 0}, "mean_difference": -0.00333, "mean_absolute_difference_as_percent_of_the_mean_size": 15.1, "mean_absolute_difference_in_changes_between_members_as_percent_of_their_mean_size": 115.0}}}]}